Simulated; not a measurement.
{"formula": "RbTlGeOSe2", "space_group": "C2/m", "property": "orbital make-up of the electronic states", "method": {"name": "r²SCAN+rVV10, with Löwdin's projections of the states", "program": "our DFT code", "known_error": "In our tests on 61 crystals, our DFT code and VASP agreed within 0.05 eV on a centre and 1 point on a share nine times in ten, but another choice of orbitals often changes a share by 10 to 60% of itself, and typically moves a centre by 0.1 eV, or by 0.3 for an early metal's d and 0.7 for a metal's p."}, "notes": ["Our DFT code projects the states on free atoms' orbitals, made orthogonal by Löwdin's method, and our own script averages over energy, so counts and shares are approximate.", "A shell's centre is the mean energy of the middle 80% of its filled states, over all its element's atoms, and its marks are the means around their 10% and 90% points. Its count includes its share of the bonds, so a formally empty shell has one too.", "What a shell has below the lowest energy that is counted, as in the 2s bands of N, O and F, is left out, so its count can be short.", "Energies are from the valence-band top, and states are counted down to −12 eV, or −17 for Rb 4p, Tl 6s and Ge 4s. A shell may have gaps between its marks, so its centre is a mean and needn't be a level. Weight in a distant band can pull a mark far out, and the centre too.", "The shares of the highest filled and the lowest empty state are means over any states that are degenerate with them. Those within 0.3 eV can differ, since a flatter band nearby can outweigh that state.", "The rest of the states lies in shells that aren't named, such as most elements' outer s, or in no orbital, as between the atoms. Most metals' empty p shells aren't projected on, so their neighbours' counts and shares take in part of that weight.", "These states are calculated without spin–orbit coupling, which would split Rb 4p, Se 4p and Tl 6p.", "The remaining notes are on the crystal's structure and ground state.", "The gap in r²SCAN+rVV10 is typically 20 to 30% too narrow, by our tests."], "structure": {"cell": {"a": 13.086, "b": 6.61, "c": 9.914, "beta": 129.23}, "sites": [["Rb", "4i", 0.2147, 0, 0.1137], ["Tl", "4i", 0.1061, 0, 0.3816], ["Ge", "4i", 0.4021, 0, 0.8295], ["O", "4g", 0, 0.3075, 0], ["Se", "4i", 0.1904, 0, 0.7376], ["Se", "4i", 0.426, 0, 0.6199]], "relaxed_in": "r²SCAN+rVV10", "starting_structure": "a calculated one from the Open Quantum Materials Database"}, "values": {"filled_shells": {"Rb 4p": {"electrons_per_atom": 6.0, "centre_eV": -10.62, "lower_mark_eV": -10.8, "upper_mark_eV": -10.5}, "Tl 6s": {"electrons_per_atom": 1.9, "centre_eV": -4.32, "lower_mark_eV": -5.7, "upper_mark_eV": -0.6}, "Tl 6p": {"electrons_per_atom": 0.9, "centre_eV": -1.88, "lower_mark_eV": -5.0, "upper_mark_eV": -0.7}, "Ge 4s": {"electrons_per_atom": 1.0, "centre_eV": -8.89, "lower_mark_eV": -13.2, "upper_mark_eV": -5.5}, "Ge 4p": {"electrons_per_atom": 1.3, "centre_eV": -4.26, "lower_mark_eV": -5.8, "upper_mark_eV": -1.9}, "O 2p": {"electrons_per_atom": 5.0, "centre_eV": -4.0, "lower_mark_eV": -7.3, "upper_mark_eV": -2.1}, "Se 4p": {"electrons_per_atom": 4.6, "centre_eV": -1.8, "lower_mark_eV": -4.9, "upper_mark_eV": -0.6}}, "shares_within_0.3_eV_of_the_valence_band_top_percent": {"Se 4p": 70, "Tl 6s": 19, "Tl 6p": 5, "O 2p": 2, "Ge 4p": 1, "the rest": 2}, "shares_within_0.3_eV_of_the_conduction_band_bottom_percent": {"Se 4p": 30, "Tl 6p": 24, "Ge 4s": 23, "Ge 4p": 5, "O 2p": 3, "Tl 6s": 1, "the rest": 14}, "shares_of_the_highest_filled_state_percent": {"Se 4p": 71, "Tl 6s": 20, "Tl 6p": 3, "O 2p": 2, "Ge 4p": 2, "the rest": 2}, "shares_of_the_lowest_empty_state_percent": {"Se 4p": 30, "Ge 4s": 26, "Tl 6p": 22, "Ge 4p": 6, "O 2p": 3, "the rest": 13}}, "ground_state": {"method": "r²SCAN+rVV10", "program": "our DFT code", "energy_above_hull_meV_per_atom": 29, "magnetic_order": "none"}, "notes_on_the_results": {"notes": ["The highest energy at which Rb 4p holds most of the states is −10.41 eV, and the next band begins 2.00 eV above that.", "The remaining notes are on the crystal's structure and ground state.", "The crystal's relaxation began in space group P-1 with 12 atoms in the primitive cell, and ended within 0.03 Å of the higher symmetry of space group C2/m."]}, "run_times": {"this_property": ["Our DFT code, r²SCAN+rVV10 single point with density of states (12 atoms, 80 k-points, 720-point k-mesh for the density of states): 98 s on 16 vCPUs (Intel Xeon)."]}}